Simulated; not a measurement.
{"formula": "Na2CeCdSe4", "space_group": "P2/m", "property": "electric field gradients and quadrupole couplings", "method": {"name": "r²SCAN+rVV10", "program": "dft", "known_error": "In our tests on 74 crystals, 83 quadrupole couplings of various elements lay typically 10% from the measured ones, and within 25% four times in five, though small ones can be far off."}, "notes": ["The gradients are for atoms at rest. Vzz is the tensor's principal value of largest size. A coupling is the size of eQVzz/h, for the isotope's tabulated quadrupole moment Q (Stone, IAEA, INDC(NDS)-0833, 2021). A site's number counts its element's sites in the structure's order.", "Spin–orbit coupling is left out, which can move the gradients at and beside Ce. In our tests it moved some heavy elements' by next to nothing, and Bi's in Bi₂Se₃ by over half.", "The remaining notes are on the crystal's structure and ground state.", "r²SCAN leaves the 4f electron of trivalent Ce at the Fermi level, which can make an insulator a metal. A partly filled 4f shell has several states in r²SCAN, and a calculation can end in one that is up to 0.1 eV per atom above the lowest."], "caution": "The crystal's structure or ground state is in some doubt; see the notes after the results.", "values": {"sites": {"Na1": {"Vzz_1e21_V_per_m2": -0.27, "asymmetry": 0.28, "Vzz_axis": "at 21° to its shortest bond (to Se)", "isotope": "23Na", "quadrupole_coupling_size_MHz": 0.669, "highest_NQR_line_MHz": 0.339}, "Na2": {"Vzz_1e21_V_per_m2": -0.14, "asymmetry": 0.01, "Vzz_axis": "at 60° to its shortest bond (to Se)", "isotope": "23Na", "quadrupole_coupling_size_MHz": 0.352, "highest_NQR_line_MHz": 0.176}, "Ce": {"Vzz_1e21_V_per_m2": 4.68, "asymmetry": 0.77}, "Cd": {"Vzz_1e21_V_per_m2": 4.28, "asymmetry": 0.38}, "Se1": {"Vzz_1e21_V_per_m2": 3.68, "asymmetry": 0.19}, "Se2": {"Vzz_1e21_V_per_m2": -7.25, "asymmetry": 0.65}}}, "structure": {"cell": {"a": 6.992, "b": 4.152, "c": 7.318, "beta": 109.71}, "sites": [["Na", "1a", 0, 0, 0], ["Na", "1e", 0.5, 0.5, 0], ["Ce", "1f", 0, 0.5, 0.5], ["Cd", "1g", 0.5, 0, 0.5], ["Se", "2m", 0.2398, 0, 0.7393], ["Se", "2n", 0.259, 0.5, 0.2733]], "relaxed_in": "r²SCAN+rVV10", "starting_structure": "a calculated one from the Alexandria database"}, "ground_state": {"method": "r²SCAN+rVV10", "program": "dft", "energy_above_hull_meV_per_atom": 28, "magnetic_order": "none"}, "notes_on_the_results": {"notes": ["The remaining notes are on the crystal's structure and ground state.", "At its size, the gap in r²SCAN+rVV10 is typically 20 to 40% too narrow, by our tests, and can be under half the real one.", "Its Ce comes out tetravalent, with no moment, which is doubtful in a compound without N, O, F or Cl: in our tests Ce was trivalent in all 30 such compounds that had a gap and a measured structure, though most of their formulas ask for that. So the real crystal, if it exists, may have moments on Ce, and then a narrower gap or none, whatever the method's usual error."]}, "run_times": {"this_property": ["r²SCAN+rVV10 single point with electric field gradients (8 atoms, 200 k-points): 57 s on 4 vCPUs (Intel Xeon)."]}}